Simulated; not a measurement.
{"step": "CH3CHCH* → CH3CCH* + H*", "face": "HfN(100)", "about": "Part of a network of reactions for the thermal atomic layer deposition of HfN on itself. The slab was cut from the crystal at rev-vdW-DF2's lattice (a = 4.529 Å), and is 6.9 Å thick, with its lowest 50% of atoms held and Hf and N outermost. In rev-vdW-DF2 it had the lowest surface energy of 6 endings with the film's own formula, of 6 low-index faces that aren't polar, each in its smallest cell. In rev-vdW-DF2's tests of this slab with Cl, CO and an adatom, a finer k-mesh than the energies' moved an energy of adsorption by up to 0.02 eV (1.1%), a wider cell (where the site was the same) by 0.01 eV (0.6%), and more held layers by 0.07 eV (3.0%), where the percentages are of those energies' mean size. Its low work function can bring the program's warning of density in the vacuum, but 7.5 Å more vacuum moved the energies of NH₃, NH₂ and Br by at most 0.001 eV (0.1% of their binding). Vibrations are taken on a rigid slab, so by the reduced mass the stretch of a bond to one of its N, other than H's, can be a quarter or more too low.", "method": "Plane-wave PAW DFT in our DFT code. rev-vdW-DF2 made the structures and vibrations, from starts that learned potentials proposed, and r²SCAN+rVV10, optB88-vdW and RPBE are single points on those structures. optB88-vdW is close kin to rev-vdW-DF2, so their agreement shows little, and RPBE has no dispersion, so it binds large fragments too weakly. A star marks what is adsorbed. Each fragment is alone in its cell on a clean face, where a film that grows is crowded and rough. Energies are electronic, with no zero-point energy unless they say so. The slab is Hf40N40, with its lowest 40 atoms held, in a cell of 1.03 nm² by 25 Å, with a dipole correction. Its k-mesh is 2×2 shifted for structures and 3×3 for energies, which are extrapolated from a Gaussian smearing of 0.2 eV. Each energy had a search for lower electronic states. rev-vdW-DF2's also tested for a magnet, and the other methods have spin only where it found one. Wavenumbers are with the slab held still, so by the reduced mass the stretch of a bond to one of its atoms is too low, by up to about half where that atom is much the lighter. Reactants and products are each at their lowest found, and apart, from runs that aren't among those timed here. Atoms count as bonded within 1.22 times the sum of their covalent radii plus 0.1 Å, and hollows of different stacking aren't told apart.", "search": "The learned potential PET-MAD began 18 scans and 40 guesses with the bonds half made, and refined the lowest, which it also tried at 24 other places. Another learned potential climbed from 32 copies of the lowest tops. DFT tried 4 of the lowest paths, and a lower one may exist. Moves between sites and conformers are taken to be faster than the step. One calculator jumped between all these structures, which is the likely cause of any warning on its trajectory's energy.", "known_errors": ["Against 15 barriers of small molecules on Ru, Rh, Ir and NiAl, derived from measurements (three are those of functionals that match molecular beams, one of them RPBE), the mean absolute error was 0.41 eV (46% of the mean size) in rev-vdW-DF2, 0.50 (55%) in r²SCAN+rVV10, 0.35 (39%) in optB88-vdW and 0.16 (18%) in RPBE. On average rev-vdW-DF2 put the 7 from the gas 0.56 eV (77%) too low, the 5 splittings on the surface 0.29 eV (31%) too low and the 3 recombinations 0.28 eV (22%) too high. In rev-vdW-DF2, 29 differences between them of over 0.2 eV (0.87 on average) were 58% off, and 86% had the right sign. So rev-vdW-DF2 missed our pass mark (0.2 eV and 25%, with differences under 50% off and 85% right in sign). RPBE met it. Trends between faces are barely tested. No measured case had a halogen, a precursor or a large ligand, or was on Mo or a silicide.", "A random 162 steps were searched again on PET-MAD alone, about three times as hard and from another seed. In rev-vdW-DF2 its top was over 0.1 eV lower (about 14% of a typical barrier) in 24, and that much higher in 11. Only 10 of the lower ones were converged saddles that lead to the products, and those were at most 0.5 eV lower.", "As a test of the program alone, VASP made r²SCAN+rVV10 single points on the same structures for 1099 steps of smaller fragments without spin. Its barriers differed from our DFT code's by a mean 0.004 eV (0.6% of their mean size), and by at most 0.03."], "outcome": "The top is a saddle that was converged on DFT's forces, with a negative curvature along its mode. DFT relaxations from its two sides gave the structures before and after it. Those could stop at 0.05 eV/Å, so either may be a shelf and no true minimum.", "top_above_the_reactants_eV": {"rev-vdW-DF2": 1.02, "r²SCAN+rVV10": 0.86, "optB88-vdW": 1.0, "RPBE": 1.16, "range": "0.30 eV, 30% of their mean size (0.16 eV without RPBE)"}, "reaction_energy_eV": {"rev-vdW-DF2": 0.38, "r²SCAN+rVV10": 0.14, "optB88-vdW": 0.24, "RPBE": 0.2, "range": "0.24 eV, 100% of their mean size (0.24 eV without RPBE)", "signs": "agree"}, "rates": {"about": "By transition-state theory, at kT/h over the highest in free energy of the top and the two sides, with no tunnelling, diffusion or count of equivalent paths. Where two fragments meet, a constant is per site, and is to be multiplied by both coverages. The adsorbate's atoms vibrate harmonically on a rigid slab, with imaginary modes and those under 50 cm⁻¹ raised to that, which understates the entropy of what is loosely bound.", "°C": [200, 300, 400], "forward": {"rev-vdW-DF2_zero_point_change_to_the_top_eV": -0.16, "rev-vdW-DF2_prefactor_over_the_top_at_300_°C_per_s": "1.5e+12", "log10_rate_constant_per_s": {"rev-vdW-DF2": [3.0, 4.6, 5.8], "r²SCAN+rVV10": [4.7, 6.0, 7.0], "optB88-vdW": [3.2, 4.8, 6.0], "RPBE": [1.5, 3.4, 4.8], "range": [3.2, 2.6, 2.2], "range_without_RPBE": [1.7, 1.4, 1.2]}}, "backward": {"rev-vdW-DF2_zero_point_change_to_the_top_eV": 0.01, "rev-vdW-DF2_prefactor_over_the_top_at_300_°C_per_s": "2.0e+12", "log10_rate_constant_per_s": {"rev-vdW-DF2": [5.4, 6.6, 7.5], "r²SCAN+rVV10": [4.5, 5.9, 6.8], "optB88-vdW": [4.1, 5.5, 6.5], "RPBE": [2.0, 3.8, 5.1], "range": [3.4, 2.8, 2.4], "range_without_RPBE": [1.3, 1.1, 1.0]}}}, "in_rev-vdW-DF2": {"apart": {"CH3CHCH*": "C to 1 Hf", "CH3CCH*": "C to 1 Hf (×2)", "H*": "H to 1 Hf"}, "along_the_path": {"before": {"eV_against_the_top_on_the_structures_mesh": -0.98, "parting_C3–H4_Å": 1.11, "bonded": "C to 2 Hf; C to 1 Hf"}, "top": {"eV_against_the_top_on_the_structures_mesh": 0.0, "parting_C3–H4_Å": 1.61, "bonded": "C to 1 Hf; C to 2 Hf; H to 1 Hf"}, "after": {"eV_against_the_top_on_the_structures_mesh": -0.36, "parting_C3–H4_Å": 2.53, "bonded": "C to 1 Hf (×2); C to 2 Hf; H to 2 Hf"}}, "at_the_top": {"bonds_to_the_slab_Å": {"C1–Hf(s)": [2.13], "C3–Hf(s)": [2.3, 2.42], "H4–Hf(s)": [1.99]}, "own_bonds_Å": {"C1–H2": 1.1, "C1–C3": 1.38, "C3–C5": 1.52, "C5–H6": 1.11, "C5–H7": 1.1, "C5–H8": 1.1}, "bader_charge_e": -1.37, "bader_charges_e": {"C1": -0.56, "H2": -0.01, "C3": -0.43, "H4": -0.32, "C5": -0.01, "H6": -0.05, "H7": 0.02, "H8": -0.01}, "work_function_eV": {"clean": 2.87, "with_it": 3.21}, "d_band_centre_of_the_bonded_atoms_when_clean_eV": 1.44, "largest_move_of_a_slab_atom_Å": 0.45, "wavenumbers_cm-1": "754i 99 125 170 199 252 415 476 591 697 869 900 947 995 1097 1278 1320 1343 1395 1439 2830 2919 2960 2978", "structure_Å": "C1 0.00 0.00 2.37; H2 -0.04 0.38 3.40; C3 0.70 -1.14 2.04; H4 -0.11 -2.50 1.73; C5 1.81 -1.72 2.91; H6 2.19 -2.71 2.57; H7 1.47 -1.86 3.95; H8 2.68 -1.03 2.93; Hf(s) 0.17 0.45 0.30; Hf(s) 1.10 -2.42 0.16"}}, "run_times": ["a search for a fragment's poses with the learned potential PET-MAD (88 atoms): 456 s on 16 vCPUs (AMD EPYC).", "a search for a step's saddles with the learned potential PET-MAD (88 atoms): 675 s on 16 vCPUs (AMD EPYC).", "rev-vdW-DF2 search for a saddle and its ends in our DFT code, with the learned potential PET-MAD choosing the steps, 2 runs (88 atoms): 755 to 1,093 s each on 16 vCPUs (AMD EPYC).", "rev-vdW-DF2 relaxation of a slab in our DFT code (80 atoms): 41 s on 16 vCPUs (AMD EPYC).", "rev-vdW-DF2 single point on a slab in our DFT code, with a search for lower electronic states, 3 runs (80 to 88 atoms): 50 to 1,108 s each on 16 vCPUs (AMD EPYC, Intel Xeon).", "r²SCAN+rVV10 single point on a slab in our DFT code, with a search for lower electronic states, 2 runs (80 to 88 atoms): 185 to 398 s each on 16 vCPUs (AMD EPYC, Intel Xeon).", "optB88-vdW single point on a slab in our DFT code, with a search for lower electronic states, 2 runs (80 to 88 atoms): 68 to 105 s each on 16 vCPUs (AMD EPYC).", "RPBE single point on a slab in our DFT code, with a search for lower electronic states, 2 runs (80 to 88 atoms): 59 to 60 s each on 16 vCPUs (AMD EPYC).", "searches for saddles and their ends with a learned potential, and not DFT (88 atoms): 24 s on one shared H100.", "rev-vdW-DF2 force constants of an adsorbate by finite differences in our DFT code, 2 runs (88 atoms): 640 to 645 s each on 16 vCPUs (AMD EPYC)."]}